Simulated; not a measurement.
{"formula": "Na2CrTiSe4", "space_group": "P2/m", "property": "magnetic ground state among collinear orders", "method": {"name": "r²SCAN", "program": "dft", "known_error": "On metals of V to Ni other than oxides and halides in our tests, it told rightly whether a magnet has a net moment or is an antiferromagnet in 82 of 96, made strong magnets' net moments 14% too large on average, and gave moments to 13 of 22 that have no magnetic order. Its competing phases and elements may have used any of our builds. Put on one zero, their energies agreed within 0.13 meV per atom in nine of ten, but about one magnetic run in fifty ended in another state."}, "notes": ["The moments are spins alone, and a site's is that within a sphere whose radius is about 0.4 of its atom's shortest bond.", "A label such as Se1 counts that element's sites, in the structure's order.", "The polarisation is averaged over about 0.1 eV.", "Without a U, r²SCAN can turn an insulating sulfide or selenide with moments into a metal, as r²SCAN did GaV₄S₈ in our tests, though most such metals had no gap in HSE06 either.", "r²SCAN can give a metal moments that are too large, or that the real one lacks, and can choose the wrong order."], "caution": "Some of these results are doubtful; see the notes after them.", "structure": {"cell": {"a": 6.596, "b": 3.77, "c": 7.149, "beta": 107.72}, "sites": [["Na", "1a", 0, 0, 0], ["Na", "1e", 0.5, 0.5, 0], ["Cr", "1f", 0, 0.5, 0.5], ["Ti", "1g", 0.5, 0, 0.5], ["Se", "2m", 0.2314, 0, 0.706], ["Se", "2n", 0.2588, 0.5, 0.2901]], "relaxed_in": "r²SCAN", "starting_structure": "a calculated one from the Alexandria database"}, "values": {"magnetic_order": "ferromagnetic", "kind_of_order_is_decided_in_this_method": false, "net_moment_μB_per_formula_unit": 4.0, "magnetisation_T": 0.28, "site_moments_μB": {"Cr": 3.06, "Ti": 0.82, "Se1": -0.08, "Se2": -0.06}, "spin_polarisation_at_fermi_level_percent": 100, "whole_band_gap_of_the_insulating_spin_eV": 1.48, "list_of_orders": [{"order": "parallel spins", "energy_meV_per_magnetic_atom": 0}, {"order": "spins opposed in none of the Cr–Cr pairs at 3.78 Å, none of the Cr–Ti pairs at 3.80 Å and half of the Cr–Cr pairs at 7.15 Å", "energy_meV_per_magnetic_atom": 0.2}, {"order": "spins opposed in none of the Cr–Cr pairs at 3.78 Å, none of the Cr–Ti pairs at 3.80 Å and all of the Cr–Cr pairs at 7.15 Å", "energy_meV_per_magnetic_atom": 0.4}, {"order": "spins opposed in all of the Cr–Cr pairs at 3.78 Å, half of the Cr–Ti pairs at 3.80 Å and all of the Cr–Cr pairs at 7.15 Å", "energy_meV_per_magnetic_atom": 15.4}, {"order": "Cr opposed to Ti (spins opposed in none of the Cr–Cr pairs at 3.78 Å, all of the Cr–Ti pairs at 3.80 Å and none of the Cr–Cr pairs at 7.15 Å)", "energy_meV_per_magnetic_atom": 34}]}, "ground_state": {"method": "r²SCAN", "program": "dft", "energy_above_hull_meV_per_atom": 13}, "notes_on_the_results": {"notes": ["By their coarse meshes of k-points, the list's energies can be several meV off.", "The magnetic order is undecided, since the lowest states are too close to rank with confidence. One of them has opposed spins and no net moment, and the values are for another.", "This is the lowest state found from 12 collinear starts. The list's distances and energies, per Cr or Ti atom, are from rougher runs with fewer k-points, on the structure relaxed from parallel spins. With the two compared states relaxed and with the full k-points, the best other state of short period (spins opposed in none of the Cr–Cr pairs at 3.78 Å, none of Cr–Ti at 3.80 Å and all of Cr–Cr at 7.15 Å) lies 0.2 meV per Cr or Ti atom higher. An order that turns over less often, as with two layers up and two down, or unevenly, as with one spin in four, lies closer to parallel spins, at +0.1 meV per Cr or Ti atom with the full k-points, but isn't counted as the best other state. The list leaves out further states, from +16.0 up.", "It is a half-metal, with its gap in the minority spin."]}}